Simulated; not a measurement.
{"what": "the O 1s and Al 2p XPS lines at a defect", "defect": "interstitial H", "place": "4.6 Å into the amorphous Al₂O₃ from interface 2, amorphous HfO₂ over amorphous Al₂O₃", "stack": "amorphous HfO₂ on amorphous Al₂O₃", "series": ["XPS lines: interstitial H in a stack of amorphous HfO₂ on amorphous Al₂O₃, by its depth at interface 2, amorphous HfO₂ over amorphous Al₂O₃"], "model": "The clean cell has 250 atoms and is 11.0 × 11.0 Å in the plane. It repeats 12 Å of amorphous HfO₂ and 11 Å of amorphous Al₂O₃, with no vacuum. The periodic stack has 12 Å of amorphous HfO₂ and 11 Å of amorphous Al₂O₃, with two abrupt interfaces and no hydrogen. Both glasses were melted and quenched together, with walls to keep their cations from mixing, on the learned potential NEP89, and then annealed on the learned potential PET-MAD, while a restraint kept the layers from polarising along the normal. This one was chosen from 8 that r²SCAN relaxed, by their energies, gaps, built-in fields and odd coordinations. r²SCAN aged it by keeping whichever of 210 local disturbances lowered it, and relaxed its atoms and its period at a fixed area. It is one model of many possible local structures.", "method": "XPS binding energies by ΔSCF in VASP 6.6.1, with plane waves to 420 eV and PAW potentials, in the screened hybrid HSE06, the meta-GGA r²SCAN and the GGA PBEsol, each self-consistent. A binding energy is the total energy with one core electron taken from one atom, less the ground state's, with the atoms held. The valence electrons relax about the hole. The hole is spherical and has no spin, and the other core electrons are frozen, so there are no multiplets, spin–orbit splittings, satellites or widths. The structures were relaxed beforehand in our DFT code's HSE06. The runs have the one k-point (¼, ¼, ¼). The electron leaves the cell, and the hole's periodic images are removed by this study's own solution of Komsa and Pasquarello's model, with the layers' calculated optical permittivities. That leaves a lone hole at its nearest interface, with the thick layer on each side going on for ever, and with any layer of under 8.5 Å between them as it is. No layer has free carriers. The defect has the lowest form that a search found near its site, from starts that were built by rule or proposed by learned potentials. It's named as it was built, and its bonds show what it became. Only a few of the added and near atoms have a hole. Most near ones were picked for a bond to an added atom or for the largest change of their potential in our DFT code, so they aren't typical. Each charge has the spin that a search for lower electronic states found in our DFT code, and keeps it with the hole. Of the charges that stayed at the defect, those given are up to three that HSE06 has lowest as the Fermi level crosses the gap of amorphous HfO₂, with the one at its top, and the neutral one of a bare O vacancy. None under −4 was tried, and those over +4 only for some impurities and added protons. The defect's own images are removed by that model too, with static permittivities, and its cell is lined up with the clean stack at the far atoms. The PAW files are Al_GW, H, Hf_sv_GW and O. VASP's warning from BRMIX comes once, as a charged cell's run starts from neutral atoms' densities, and is harmless there. Where mixing didn't settle, a run went on by direct minimisation, and any error from FEXCP is that first try's.", "known_errors": "Against measurements, this study's HSE06 values (r²SCAN's at metals) were off on average by 0.32 eV (28.4%) in 55 shifts of atoms at interfaces or defects (with the right sign in 50 of the 51 of 0.3 eV or more), 0.33 eV (12.1%) in 16 shifts between layers (with the right sign in 16 of the 16 of 0.3 eV or more) and 0.42 eV (42% of a typical shift of 1 eV) in 38 lines counted from another element's or from a metal's Fermi level. Our marks are 25% with nine right signs in ten for each of the first two groups, and 0.5 eV for the third. By those, the first misses. Without GeO₂'s values, whose miss led us to change Ge's PAW file, the first group was 0.29 eV (26.6%) off, and the first misses. 49 more measured values have no calculated one. A measured peak's assignment to a bonding is itself often inferred, and some were measured on another shell, as Ga's and Ge's 3d. Of the shifts in the first two groups, O's 12 were 0.50 eV (32.1%) off. As a test of the frozen core, HSE06's shifts between gas molecules were set against all-electron ΔSCF in PySCF: O 1s was, on average over 15 shifts, 0.02 eV (1%) off; Al 2p was, on average over 2 shifts, 0.15 eV (12%) off. In r²SCAN, a cell of twice the area moved six shifts in three clean stacks by up to 0.04 eV (4% of a shift of 1 eV), and a 4 × 4 mesh of k-points by up to 0.01. A shift between two layers includes this model's interface dipole. Its error can only be judged from the band offsets, which have the functional's own error too. In our DFT code's HSE06 its barrier for electrons from amorphous HfO₂ into amorphous Al₂O₃, as a mean over its interfaces, is 0.35 eV (126%) under the difference of their measured barriers on Si, and has the opposite sign, so which side's band edge is the higher is probably wrong here. Over this study's defects the size checks average 0.02, 0.03 and 0.07 eV at charges 0, ±1 and ±2 (about 9, 3 and 6% of the initial-state changes), though far-reaching forms have none. At ±3 and ±4, where few have one, the correction for the defect's images averages 0.4 eV (25%). No higher charge has one, so those are the least sure. ", "conventions": "A shift is positive where the binding energy is higher, and counts from a layer's mean line in the clean stack: O 1s from that of the amorphous HfO₂ and O 1s and Al 2p from that of the amorphous Al₂O₃. A mean line is that of the layer's regular inner atoms, with their mean initial state and the mean screening of up to three of them. A shift's initial-state part is that of the core's Kohn–Sham level in the ground state, and its final-state part is the rest, which comes from how the hole is screened. Where both layers have an element, each atom's shift counts from the layer in which it lies. No shift between the two layers is given, since this model's interface dipole is probably far from a real stack's. Each binding energy is calculated as a difference from the same line in a gas, and put on an absolute scale by the measured O 1s at 539.9 eV in H₂O (as given in Huang, J. Chem. Theory Comput., 20, 7990, 2024) and Al 2p at 79.33 eV in Al(C₅H₇O₂)₃ (as given in Schaaf, Lawrence Berkeley Laboratory preprint LBL-4176, 1975, on an old scale that is probably about 0.2 eV low). A shift uses no measured value. The valence edge of amorphous HfO₂ is its bulk's, at the layer's middle in the clean stack, in each functional's own bands, and a crystal's includes spin–orbit coupling. Its distance from this cell's last filled level is our DFT code's, with r²SCAN's for PBEsol. A measurement from the Fermi level is higher by that level's height over the edge. An IAO charge is an atom's charge in our DFT code's intrinsic atomic orbitals, in HSE06, without the hole. Atoms keep their numbers in the clean stack. A depth counts from the plane that divides two layers, which an interface's own atoms can lie on either side of. Interface 1 is amorphous HfO₂ under amorphous Al₂O₃. Interface 2 is amorphous HfO₂ over amorphous Al₂O₃. Added atoms follow the last. A change is an atom's binding energy with the defect, less its own in the clean stack. Places in Å count from the defect's centre, with z across the layers. A size check is what a cell of twice the area, relaxed again, would add to a line's initial-state part, going by the potential at that atom in our DFT code's HSE06. The values don't include it.", "mean_lines_of_the_clean_stack": [{"line": "O 1s", "layer": "amorphous HfO₂", "inner_atoms": 39, "of_which_a_hole_counts_in_the_mean": 3, "shift_eV": "the zero", "O 1s binding energy from the valence edge of amorphous HfO₂, eV": {"HSE06": 527.45, "r²SCAN": 528.19, "PBEsol": 528.61}, "standard_deviation_of_their_initial_state_shifts_in_PBEsol_eV": 0.29, "slope_of_the_layer's_initial_state_shifts_along_z_in_PBEsol_eV_per_nm": 0.04, "part of the line that is screening by the other layers, in the continuum model, eV": 0.04}, {"line": "Al 2p", "layer": "amorphous Al₂O₃", "inner_atoms": 23, "of_which_a_hole_counts_in_the_mean": 3, "shift_eV": "the zero", "Al 2p binding energy on a scale that puts the mean O 1s line of the amorphous Al₂O₃ at 531 eV, eV": {"HSE06": 74.7, "r²SCAN": 74.63, "PBEsol": 74.56}, "standard_deviation_of_their_initial_state_shifts_in_PBEsol_eV": 0.25, "slope_of_the_layer's_initial_state_shifts_along_z_in_PBEsol_eV_per_nm": -0.36, "part of the line that is screening by the other layers, in the continuum model, eV": -0.05}, {"line": "O 1s", "layer": "amorphous Al₂O₃", "inner_atoms": 39, "of_which_a_hole_counts_in_the_mean": 3, "shift_eV": "the zero", "standard_deviation_of_their_initial_state_shifts_in_PBEsol_eV": 0.45, "slope_of_the_layer's_initial_state_shifts_along_z_in_PBEsol_eV_per_nm": -0.36, "part of the line that is screening by the other layers, in the continuum model, eV": -0.07}], "the_same_atoms_in_the_clean_stack": [{"atom": "O112", "place": "3.8 Å into the amorphous Al₂O₃ from interface 2", "bonds_angstrom": {"Al166": 1.743, "Al151": 1.799, "Al139": 1.858}, "bond_angles_degrees": [92, 125, 142], "iao_charge": -0.91, "O 1s shift, eV": {"HSE06": 0.14, "r²SCAN": 0.12, "PBEsol": 0.12}, "parts_of_PBEsol's_shift_eV": {"initial_state": -0.16, "final_state": 0.28}}, {"atom": "Al146", "place": "5.1 Å into the amorphous Al₂O₃ from interface 1", "bonds_angstrom": {"O115": 1.744, "O218": 1.834, "O211": 1.838, "O185": 1.848, "O96": 2.066}, "iao_charge": 1.33, "Al 2p shift, eV": {"HSE06": -0.16, "r²SCAN": -0.17, "PBEsol": -0.16}, "parts_of_PBEsol's_shift_eV": {"initial_state": -0.15, "final_state": -0.01}}, {"atom": "O115", "place": "5.4 Å into the amorphous Al₂O₃ from interface 1", "bonds_angstrom": {"Al165": 1.694, "Al146": 1.744}, "bond_angles_degrees": [148], "iao_charge": -0.94, "O 1s shift, eV": {"HSE06": -0.88, "r²SCAN": -0.87, "PBEsol": -0.83}, "parts_of_PBEsol's_shift_eV": {"initial_state": -0.85, "final_state": 0.02}}], "with_the_defect": [{"charge": "+1", "net_spin_moment_mu_B": 0, "Fermi levels at which our DFT code's HSE06 has it lowest of the charges that stayed at the defect, in eV over the valence edge of amorphous HfO₂ where that layer comes nearest, in a gap of 5.55 eV": [0.0, 3.74], "place": "4.9 Å into the amorphous Al₂O₃ from interface 2", "new_bonds_angstrom": {"O112–H251": 1.02, "O115–Al139": 1.95}, "broken_bonds_angstrom": {"O112–Al139": 2.84}, "atoms_with_a_hole": [{"atom": "O112", "which": "bonded to the added H", "place": "4.1 Å into the amorphous Al₂O₃ from interface 2", "bonds_angstrom": {"H251": 1.023, "Al166": 1.767, "Al151": 1.827}, "bond_angles_degrees": [95, 118, 147], "iao_charge": -0.81, "O 1s shift, eV": {"HSE06": 1.63, "r²SCAN": 1.6, "PBEsol": 1.51}, "parts_of_PBEsol's_shift_eV": {"initial_state": 1.01, "final_state": 0.5}, "change_eV": {"HSE06": 1.49, "r²SCAN": 1.49, "PBEsol": 1.38}, "parts_of_PBEsol's_change_eV": {"initial_state": 1.17, "final_state": 0.21}, "size_check_eV": -0.03}, {"atom": "Al146", "which": "4.0 Å from the defect's centre", "place": "5.0 Å into the amorphous Al₂O₃ from interface 1", "bonds_angstrom": {"O185": 1.837, "O211": 1.845, "O218": 1.853, "O115": 1.854, "O96": 1.925}, "iao_charge": 1.33, "Al 2p shift, eV": {"HSE06": 0.57, "r²SCAN": 0.56, "PBEsol": 0.51}, "parts_of_PBEsol's_shift_eV": {"initial_state": 0.56, "final_state": -0.05}, "change_eV": {"HSE06": 0.73, "r²SCAN": 0.73, "PBEsol": 0.67}, "parts_of_PBEsol's_change_eV": {"initial_state": 0.72, "final_state": -0.05}, "size_check_eV": 0.02}, {"atom": "O115", "which": "3.8 Å from the defect's centre", "place": "5.6 Å into the amorphous Al₂O₃ from interface 2", "bonds_angstrom": {"Al165": 1.758, "Al146": 1.854, "Al139": 1.951}, "bond_angles_degrees": [89, 121, 138], "iao_charge": -0.89, "O 1s shift, eV": {"HSE06": 0.61, "r²SCAN": 0.6, "PBEsol": 0.58}, "parts_of_PBEsol's_shift_eV": {"initial_state": 0.51, "final_state": 0.07}, "change_eV": {"HSE06": 1.5, "r²SCAN": 1.47, "PBEsol": 1.41}, "parts_of_PBEsol's_change_eV": {"initial_state": 1.36, "final_state": 0.05}, "size_check_eV": -0.02}], "near_atoms_angstrom": {"H251": [0.0, 0.0, 0.0], "O112": [-0.57, -0.23, 0.82], "O76": [1.17, 0.47, -0.69], "Al151": [-0.05, 1.23, 1.78], "Al139": [2.25, -0.49, 0.57], "Al166": [-1.52, -1.72, 0.79], "O235": [1.69, 0.8, 1.76], "O67": [0.08, 2.52, 0.6], "Al169": [1.07, 0.29, -2.44], "O185": [1.86, -2.03, -0.25], "Al138": [1.35, 2.38, -0.65], "O69": [-1.88, -2.44, -0.78], "O181": [-2.51, 0.11, -2.07], "O98": [-3.07, 0.97, 0.72], "O80": [-0.46, -3.02, 1.27], "O205": [1.28, 2.14, -2.44], "O218": [1.98, -1.23, -2.64], "O115": [3.73, -0.29, -0.68], "Al146": [3.24, -1.9, -1.46]}, "PBEsol's initial-state changes of the near atoms' lines, with no hole, eV": {"O112 1s": 1.17, "O76 1s": 0.94, "Al151 2p": 0.51, "Al139 2p": 0.91, "Al166 2p": 0.46, "O235 1s": 0.73, "O67 1s": 0.34, "Al169 2p": 0.43, "O185 1s": 0.35, "Al138 2p": 0.52, "O69 1s": 0.35, "O181 1s": 0.29, "O98 1s": 0.04, "O80 1s": 0.48, "O205 1s": 0.47, "O218 1s": 0.33}}, {"charge": "−1", "net_spin_moment_mu_B": 0, "Fermi levels at which our DFT code's HSE06 has it lowest of the charges that stayed at the defect, in eV over the valence edge of amorphous HfO₂ where that layer comes nearest, in a gap of 5.55 eV": [3.76, 5.55], "place": "4.7 Å into the amorphous Al₂O₃ from interface 2", "new_bonds_angstrom": {"O115–Al168": 1.95, "Al139–H251": 1.81, "Al146–H251": 1.77}, "broken_bonds_angstrom": {"O96–Al146": 2.67}, "atoms_with_a_hole": [{"atom": "O112", "which": "3.7 Å from the defect's centre", "place": "3.7 Å into the amorphous Al₂O₃ from interface 2", "bonds_angstrom": {"Al166": 1.734, "Al151": 1.775, "Al139": 1.94}, "bond_angles_degrees": [92, 126, 142], "iao_charge": -0.9, "O 1s shift, eV": {"HSE06": -0.32, "r²SCAN": -0.33, "PBEsol": -0.3}, "parts_of_PBEsol's_shift_eV": {"initial_state": -0.55, "final_state": 0.25}, "change_eV": {"HSE06": -0.46, "r²SCAN": -0.45, "PBEsol": -0.43}, "parts_of_PBEsol's_change_eV": {"initial_state": -0.39, "final_state": -0.04}, "size_check_eV": -0.11}, {"atom": "Al146", "which": "bonded to the added H", "place": "5.3 Å into the amorphous Al₂O₃ from interface 1", "bonds_angstrom": {"H251": 1.772, "O115": 1.815, "O185": 1.842, "O218": 1.866, "O211": 1.872}, "iao_charge": 1.25, "Al 2p shift, eV": {"HSE06": -0.48, "r²SCAN": -0.48, "PBEsol": -0.48}, "parts_of_PBEsol's_shift_eV": {"initial_state": -0.33, "final_state": -0.15}, "change_eV": {"HSE06": -0.31, "r²SCAN": -0.31, "PBEsol": -0.31}, "parts_of_PBEsol's_change_eV": {"initial_state": -0.18, "final_state": -0.13}, "size_check_eV": -0.08}, {"atom": "O115", "which": "2.4 Å from the defect's centre", "place": "4.5 Å into the amorphous Al₂O₃ from interface 1", "bonds_angstrom": {"Al165": 1.749, "Al146": 1.815, "Al168": 1.949}, "bond_angles_degrees": [94, 124, 133], "iao_charge": -0.9, "O 1s shift, eV": {"HSE06": -0.73, "r²SCAN": -0.73, "PBEsol": -0.68}, "parts_of_PBEsol's_shift_eV": {"initial_state": -0.72, "final_state": 0.04}, "change_eV": {"HSE06": 0.15, "r²SCAN": 0.14, "PBEsol": 0.15}, "parts_of_PBEsol's_change_eV": {"initial_state": 0.13, "final_state": 0.02}, "size_check_eV": -0.02}], "near_atoms_angstrom": {"H251": [0.0, 0.0, 0.0], "Al146": [-0.24, -1.01, -1.43], "Al139": [-1.69, -0.18, 0.61], "O185": [-1.63, -1.65, -0.41], "O115": [0.8, 0.23, -2.25], "O76": [-2.08, 0.85, -0.93], "O174": [-0.81, -1.1, 2.02], "O211": [1.04, -2.18, -0.71], "O183": [-0.1, 2.51, -0.34], "O239": [2.22, -0.29, 1.45], "Al165": [0.97, 1.88, -1.68], "O235": [-1.72, 1.32, 1.62], "Al143": [0.75, -0.4, 2.57], "Al126": [2.44, -1.48, 0.09], "Al147": [-0.5, 2.54, 1.68], "O203": [0.57, 1.57, 2.74], "O218": [-1.49, -0.92, -2.81], "O112": [-3.6, -0.07, 0.93]}, "PBEsol's initial-state changes of the near atoms' lines, with no hole, eV": {"Al146 2p": -0.18, "Al139 2p": -0.65, "O185 1s": -0.59, "O115 1s": 0.13, "O76 1s": -0.33, "O174 1s": -0.47, "O211 1s": 0.13, "O183 1s": -0.18, "O239 1s": -0.08, "Al165 2p": -0.07, "O235 1s": -0.26, "Al143 2p": -0.04, "Al126 2p": -0.12, "Al147 2p": -0.1, "O203 1s": -0.1, "O218 1s": -0.46}}], "agreement_of_the_functionals_on_the_changes": {"margin": 0.1, "all methods": {"on_each_atom's_sign": {"agree": 6, "disagree": 0}, "on_each_pair's_order": {"agree": 14, "disagree": 0, "too_close_to_tell": 1}}, "r²SCAN against HSE06": {"on_each_atom's_sign": {"agree": 6, "disagree": 0}, "on_each_pair's_order": {"agree": 14, "disagree": 0, "too_close_to_tell": 1}, "mean_difference": -0.005, "mean_absolute_difference_as_percent_of_the_mean_size": 1.1, "mean_absolute_difference_in_changes_between_atoms_as_percent_of_their_mean_size": 1.5}, "PBEsol against HSE06": {"on_each_atom's_sign": {"agree": 6, "disagree": 0}, "on_each_pair's_order": {"agree": 14, "disagree": 0, "too_close_to_tell": 1}, "mean_difference": -0.0383, "mean_absolute_difference_as_percent_of_the_mean_size": 6.3, "mean_absolute_difference_in_changes_between_atoms_as_percent_of_their_mean_size": 6.5}}, "median minutes for one hole on 32 CPUs, with each functional starting from the last one's orbitals": {"PBEsol": 5.1, "r²SCAN": 4.2, "HSE06": 28.4}, "run_times": ["single points of the ground state in VASP, in PBEsol, then r²SCAN, then HSE06, 3 runs (250 to 251 atoms): 2,597 to 3,825 s each on 32 vCPUs (AMD EPYC, Intel Xeon).", "single points with a core hole in VASP, in PBEsol, then r²SCAN, then HSE06, 18 runs (250 to 251 atoms): 1,602 to 3,916 s each on 32 vCPUs (AMD EPYC, Intel Xeon)."]}